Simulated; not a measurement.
{"formula": "V12RhAl3", "space_group": "Pmmm", "property": "plasma frequency and Fermi velocity", "method": {"name": "r²SCAN", "program": "The DFT code and BoltzTraP2 26.3.1", "known_error": "In our tests on 28 metals, its plasma frequencies missed the measured ones by 13% in the median and were mostly too high, most of all in the magnets Fe and FeSn, at 1.7 and 2.6 times the measured."}, "notes": ["BoltzTraP2 interpolated the bands from 1105 irreducible k-points. The sums over the Fermi surface are at 300 K, without spin–orbit coupling. The plasma frequency is Drude's, unscreened. All electrons are taken to have one mean free path λ, which isn't calculated. Correlations that make electrons heavier are left out.", "These are the figures of the magnetic order that is given, and can change much with that order."], "caution": "The crystal's structure or ground state is in some doubt; see the notes after the results.", "values": {"plasma_frequency_eV": 2.26, "rms_fermi_velocity_1e5_m_per_s": 1.49, "resistivity_times_mean_free_path_1e-16_ohm_m2": 15.4, "lowest_plasma_frequency_eV": 2.09, "highest_plasma_frequency_eV": 2.35, "resistivity_times_mean_free_path_along_best_axis_1e-16_ohm_m2": 14.0, "resistivity_times_mean_free_path_along_worst_axis_1e-16_ohm_m2": 18.1}, "structure": {"cell": {"a": 4.765, "b": 4.746, "c": 9.586}, "sites": [["V", "2m", 0, 0.2513, 0], ["V", "2n", 0, 0.2433, 0.5], ["V", "2s", 0.5, 0, 0.1183], ["V", "2s", 0.5, 0, 0.3676], ["V", "4x", 0.2547, 0.5, 0.2477], ["Rh", "1f", 0.5, 0.5, 0], ["Al", "1h", 0.5, 0.5, 0.5], ["Al", "2q", 0, 0, 0.25]], "relaxed_in": "r²SCAN", "starting_structure": "a calculated one from the Alexandria database"}, "ground_state": {"method": "r²SCAN", "program": "dft", "energy_above_hull_meV_per_atom": 70, "magnetic_order": "antiferromagnetic", "kind_of_order_is_decided_in_this_method": false}, "notes_on_the_results": {"notes": ["The plasma frequency is 2.35 eV along a, 2.34 along b and 2.09 along c, with a root mean square of 2.26. On their own k-mesh, these sums have 1.20 states per eV and atom at the Fermi level.", "The resistivity times λ is 14.0 × 10⁻¹⁶ Ω m² along a, 14.6 along b and 18.1 along c, with a harmonic mean of 15.4.", "The remaining notes are on the crystal's structure and ground state.", "The magnetic order is undecided, since the lowest states are too close to rank with confidence. DFT often gives a metal weak moments that the real one lacks, so this one's may not be real."]}, "run_times": {"this_property": ["r²SCAN single point with band energies, 9 runs (16 atoms, 448 k-points, spin-polarised): from 64 s (bands at 75 k-points) to 2.3 min (bands at 320 k-points) on 16 vCPUs (AMD EPYC), summing to 15 min.", "BoltzTraP2, band interpolation and Boltzmann transport, 4 runs (16 atoms): from 5 s (24 bands, 75 irreducible k-points) to 11 s (26 bands, 1,105 irreducible k-points) on 4 vCPUs (Intel Xeon), summing to 28 s.", "Together these used 4.1 vCPU-hours."]}}